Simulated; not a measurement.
{"formula": "TaPd3", "space_group": "I4/mmm", "property": "orbital make-up of the electronic states", "method": {"name": "r²SCAN, with Löwdin's projections of the states", "program": "our DFT code", "known_error": "In our tests on 61 crystals, our DFT code and VASP agreed within 0.05 eV on a centre and 1 point on a share nine times in ten, but another choice of orbitals often changes a share by 10 to 60% of itself, and typically moves a centre by 0.1 eV, or by 0.3 for an early metal's d and 0.7 for a metal's p."}, "notes": ["Our DFT code projects the states on free atoms' orbitals, made orthogonal by Löwdin's method, and our own script averages over energy, so counts and shares are approximate.", "A shell's centre is the mean energy of the middle 80% of its filled states, over all its element's atoms, and its marks are the means around their 10% and 90% points. Its count includes its share of the bonds, so a formally empty shell has one too.", "Energies are from the Fermi level, and states are counted down to −12 eV, or −17 for Ta 5d. A shell may have gaps between its marks, so its centre is a mean and needn't be a level. Weight in a distant band can pull a mark far out, and the centre too.", "Densities of states are of both spins, and are converged to about 5%, except beside narrow peaks and in dips. Those at the Fermi level are averaged over about 0.1 eV, so beside a steep edge they take in its tail.", "The rest of the states lies in shells that aren't named, such as most elements' outer s, or in no orbital, as between the atoms. Most metals' empty p shells aren't projected on, so their neighbours' counts and shares take in part of that weight.", "These states are calculated without spin–orbit coupling, which would split Ta 5d."], "values": {"filled_shells": {"Ta 5d": {"electrons_per_atom": 3.7, "centre_eV": -3.26, "lower_mark_eV": -5.7, "upper_mark_eV": -0.7}, "Pd 4d": {"electrons_per_atom": 9.2, "centre_eV": -3.63, "lower_mark_eV": -5.6, "upper_mark_eV": -1.6}}, "states_at_the_fermi_level_per_eV_per_atom": 0.33, "mean_states_per_eV_per_atom_in_ranges_from_the_fermi_level": {"−1.5 to 0 eV": 0.69, "−0.3 to 0 eV": 0.34, "0 to 0.3 eV": 0.36, "0 to 1.5 eV": 0.6}, "shares_at_the_fermi_level_percent": {"Ta 5d": 47, "Pd 4d": 27, "the rest": 26}, "states_at_the_fermi_level_per_eV_per_atom_of_its_element": {"Ta 5d": 0.62, "Pd 4d": 0.12}}, "structure": {"cell": {"a": 3.894, "c": 8.007}, "sites": [["Ta", "2a", 0, 0, 0], ["Pd", "2b", 0, 0, 0.5], ["Pd", "4d", 0, 0.5, 0.25]], "relaxed_in": "r²SCAN", "starting_structure": "a measured one from the Crystallography Open Database"}, "ground_state": {"method": "r²SCAN", "program": "our DFT code", "energy_above_hull_meV_per_atom": 0, "magnetic_order": "none"}, "notes_on_the_results": {"notes": ["Within 1.5 eV of the Fermi level the density of states, per eV and atom and averaged over about 0.1 eV, is highest (1.33) at −1.20 eV. Within 1.5 eV of the Fermi level it is lowest (0.33) at −0.35 eV."]}, "run_times": {"this_property": ["Our DFT code, r²SCAN single point with density of states (4 atoms, 10×10×10 k-mesh, 19×19×19 k-mesh for the density of states): 33 s on 4 vCPUs (Intel Xeon)."]}}